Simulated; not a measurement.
{"step": "CH3OH* + O* → CH3O* + OH*", "face": "Mo(110)", "about": "Part of a network of reactions for the thermal atomic layer deposition of Mo on itself. The slab was cut from the crystal at rev-vdW-DF2's lattice (a = 3.149 Å), and is 6.7 Å thick, with its lowest 50% of atoms held. In rev-vdW-DF2's tests of this slab with Cl, CO and an adatom, a finer k-mesh than the energies' moved an energy of adsorption by up to 0.03 eV (1.5%), a wider cell (where the site was the same) by 0.02 eV (0.8%), and more held layers by 0.02 eV (0.9%), where the percentages are of those energies' mean size. ", "method": "Plane-wave PAW DFT in our DFT code. rev-vdW-DF2 made the structures and vibrations, from starts that learned potentials proposed, and r²SCAN+rVV10, optB88-vdW and RPBE are single points on those structures. optB88-vdW is close kin to rev-vdW-DF2, so their agreement shows little, and RPBE has no dispersion, so it binds large fragments too weakly. A star marks what is adsorbed. Each fragment is alone in its cell on a clean face, where a film that grows is crowded and rough. Energies are electronic, with no zero-point energy unless they say so. The slab is Mo64, with its lowest 32 atoms held, in a cell of 1.12 nm² by 22.5 Å, with a dipole correction. Its k-mesh is 2×2 shifted for structures and 3×3 for energies, which are extrapolated from a Gaussian smearing of 0.2 eV. Each energy had a search for lower electronic states. rev-vdW-DF2's also tested for a magnet, and the other methods have spin only where it found one. Wavenumbers are with the slab held still, so by the reduced mass the stretch of a bond to one of its atoms is too low, by up to about half where that atom is much the lighter. Reactants and products are each at their lowest found, and apart, from runs that aren't among those timed here. Atoms count as bonded within 1.22 times the sum of their covalent radii plus 0.1 Å, and hollows of different stacking aren't told apart.", "search": "The learned potential PET-MAD began 18 scans and 40 guesses with the bonds half made, and refined the lowest, which it also tried at 24 other places. Another learned potential climbed from 32 copies of the lowest tops. DFT tried 1 of the lowest paths, and a lower one may exist. Moves between sites and conformers are taken to be faster than the step. One calculator jumped between all these structures, which is the likely cause of any warning on its trajectory's energy.", "known_errors": ["Against 15 barriers of small molecules on Ru, Rh, Ir and NiAl, derived from measurements (three are those of functionals that match molecular beams, one of them RPBE), the mean absolute error was 0.41 eV (46% of the mean size) in rev-vdW-DF2, 0.50 (55%) in r²SCAN+rVV10, 0.35 (39%) in optB88-vdW and 0.16 (18%) in RPBE. On average rev-vdW-DF2 put the 7 from the gas 0.56 eV (77%) too low, the 5 splittings on the surface 0.29 eV (31%) too low and the 3 recombinations 0.28 eV (22%) too high. In rev-vdW-DF2, 29 differences between them of over 0.2 eV (0.87 on average) were 58% off, and 86% had the right sign. So rev-vdW-DF2 missed our pass mark (0.2 eV and 25%, with differences under 50% off and 85% right in sign). RPBE met it. Trends between faces are barely tested. No measured case had a halogen, a precursor or a large ligand, or was on Mo or a silicide.", "A random 162 steps were searched again on PET-MAD alone, about three times as hard and from another seed. In rev-vdW-DF2 its top was over 0.1 eV lower (about 14% of a typical barrier) in 24, and that much higher in 11. Only 10 of the lower ones were converged saddles that lead to the products, and those were at most 0.5 eV lower.", "As a test of the program alone, VASP made r²SCAN+rVV10 single points on the same structures for 1099 steps of smaller fragments without spin. Its barriers differed from our DFT code's by a mean 0.004 eV (0.6% of their mean size), and by at most 0.03."], "outcome": "The top is a saddle that was converged on DFT's forces, with a negative curvature along its mode. DFT relaxations from its two sides gave the structures before and after it. Those could stop at 0.05 eV/Å, so either may be a shelf and no true minimum.", "top_above_the_reactants_eV": {"rev-vdW-DF2": 0.17, "r²SCAN+rVV10": 0.15, "optB88-vdW": 0.19, "RPBE": 0.4, "range": "0.25 eV, 110% of their mean size (0.04 eV without RPBE)"}, "reaction_energy_eV": {"rev-vdW-DF2": -0.46, "r²SCAN+rVV10": -0.53, "optB88-vdW": -0.47, "RPBE": -0.18, "range": "0.35 eV, 85% of their mean size (0.07 eV without RPBE)", "signs": "agree"}, "rates": {"about": "By transition-state theory, at kT/h over the highest in free energy of the top and the two sides, with no tunnelling, diffusion or count of equivalent paths. Where two fragments meet, a constant is per site, and is to be multiplied by both coverages. The adsorbate's atoms vibrate harmonically on a rigid slab, with imaginary modes and those under 50 cm⁻¹ raised to that, which understates the entropy of what is loosely bound.", "°C": [200, 300, 400], "forward": {"rev-vdW-DF2_zero_point_change_to_the_top_eV": -0.12, "rev-vdW-DF2_prefactor_over_the_top_at_300_°C_per_s": "9.2e+11", "log10_rate_constant_per_s": {"rev-vdW-DF2": [11.4, 11.5, 11.6], "r²SCAN+rVV10": [11.6, 11.7, 11.7], "optB88-vdW": [11.2, 11.3, 11.4], "RPBE": [9.0, 9.5, 9.9], "range": [2.6, 2.2, 1.8], "range_without_RPBE": [0.4, 0.4, 0.3]}}, "backward": {"rev-vdW-DF2_zero_point_change_to_the_top_eV": -0.11, "rev-vdW-DF2_prefactor_over_the_top_at_300_°C_per_s": "6.3e+12", "log10_rate_constant_per_s": {"rev-vdW-DF2": [7.3, 8.3, 8.9], "r²SCAN+rVV10": [6.8, 7.8, 8.6], "optB88-vdW": [7.0, 8.0, 8.7], "RPBE": [7.8, 8.7, 9.3], "range": [1.0, 0.9, 0.7], "range_without_RPBE": [0.5, 0.5, 0.3]}}}, "in_rev-vdW-DF2": {"apart": {"CH3OH*": "O to 1 Mo", "O*": "O to 3 Mo", "CH3O*": "O to 3 Mo", "OH*": "O to 3 Mo"}, "along_the_path": {"before": {"eV_against_the_top_on_the_structures_mesh": -0.29, "parting_O5–H6_Å": 0.99, "forming_H6–O7_Å": 1.83, "bonded": "O to 1 Mo; O to 3 Mo"}, "top": {"eV_against_the_top_on_the_structures_mesh": 0.0, "parting_O5–H6_Å": 1.23, "forming_H6–O7_Å": 1.19, "bonded": "O to 2 Mo; O to 3 Mo"}, "after": {"eV_against_the_top_on_the_structures_mesh": -0.25, "parting_O5–H6_Å": 1.83, "forming_H6–O7_Å": 0.99, "bonded": "O to 2 Mo (×2)"}}, "at_the_top": {"bonds_to_the_slab_Å": {"O5–Mo(s)": [2.22, 2.32], "O7–Mo(s)": [2.08, 2.1, 2.27]}, "own_bonds_Å": {"C1–H2": 1.1, "C1–H3": 1.1, "C1–H4": 1.1, "C1–O5": 1.44, "O5–H6": 1.23, "H6–O7": 1.19}, "bader_charge_e": -1.19, "bader_charges_e": {"C1": 0.45, "H2": 0.03, "H3": 0.03, "H4": 0.01, "O5": -1.15, "H6": 0.61, "O7": -1.18}, "work_function_eV": {"clean": 4.84, "with_it": 4.29}, "d_band_centre_of_the_bonded_atoms_when_clean_eV": -0.21, "largest_move_of_a_slab_atom_Å": 0.18, "wavenumbers_cm-1": "803i 87 130 137 225 250 290 323 424 634 1000 1123 1135 1180 1411 1420 1437 1563 2908 2988 3019", "structure_Å": "C1 0.00 0.00 3.04; H2 0.92 -0.14 3.64; H3 -0.89 -0.27 3.64; H4 -0.08 1.05 2.72; O5 0.06 -0.85 1.88; H6 0.59 -1.95 1.95; O7 1.13 -2.82 1.35; Mo(s) 1.55 -0.97 0.11; Mo(s) -1.27 -0.86 0.11; Mo(s) 2.54 -3.62 0.04; Mo(s) -0.31 -3.57 0.02"}}, "notes_on_the_results": {"doubts": ["The minimum just before the top, with the reactants side by side, lies 0.13 eV below them apart, so the barrier from there is that much higher."]}, "run_times": ["a search for a fragment's poses with the learned potential PET-MAD (70 atoms): 112 s on 16 vCPUs (AMD EPYC).", "a search for a step's saddles with the learned potential PET-MAD (71 atoms): 789 s on 16 vCPUs (AMD EPYC).", "rev-vdW-DF2 search for a saddle and its ends in our DFT code, with the learned potential PET-MAD choosing the steps (71 atoms): 510 s on 16 vCPUs (AMD EPYC).", "rev-vdW-DF2 relaxation of a slab in our DFT code (64 atoms): 29 s on 16 vCPUs (AMD EPYC).", "rev-vdW-DF2 single point on a slab in our DFT code, with a search for lower electronic states, 3 runs (64 to 71 atoms): 19 to 332 s each on 16 vCPUs (AMD EPYC).", "r²SCAN+rVV10 single point on a slab in our DFT code, with a search for lower electronic states, 2 runs (64 to 71 atoms): 123 to 204 s each on 16 vCPUs (AMD EPYC).", "optB88-vdW single point on a slab in our DFT code, with a search for lower electronic states, 2 runs (64 to 71 atoms): 37 to 59 s each on 16 vCPUs (AMD EPYC).", "RPBE single point on a slab in our DFT code, with a search for lower electronic states, 2 runs (64 to 71 atoms): 32 to 59 s each on 16 vCPUs (AMD EPYC).", "searches for saddles and their ends with a learned potential, and not DFT (71 atoms): 35 s on one shared H100.", "rev-vdW-DF2 force constants of an adsorbate by finite differences in our DFT code, 2 runs (71 atoms): 292 to 545 s each on 16 vCPUs (AMD EPYC)."]}